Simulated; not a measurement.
{"formula": "Cs2Co2PaO6", "space_group": "P2_1/m", "property": "refractive index and optical absorption", "method": {"name": "r²SCAN+U by independent particles, moved to HSE06's gap, without excitons, local fields, phonons or spin–orbit coupling", "program": "dft", "known_error": "We have no test on magnets, and in our tests on 54 other crystals with direct gaps over 1.2 eV, it missed the refractive index measured below the gap by 3% on average."}, "notes": ["In a magnet one shift for all transitions is crude, and those within an ion's own shell, which colour many such crystals, are missing. If p, d or f levels of Pa form a band edge, spin–orbit coupling mixes them, which can brighten a weak or forbidden transition, though not one that parity forbids, and can shrink the spread between polarisations. r²SCAN+U misplaces the f levels of Pa, so the transitions from or to them are unreliable.", "The onsets share the error of HSE06's gap. In our tests on 44 magnetic insulators of 3d metals, HSE06 missed the measured gap, mostly an edge of absorption, by 0.7 eV on average, and was usually too wide.", "Coordinates of k are in the reciprocal axes of the conventional cell.", "The remaining notes are on the crystal's structure and ground state.", "Few compounds of Pa have been made, so a missing competing phase is likelier than usual.", "In our tests on oxides, the gap in r²SCAN with a U missed measured ones by 0.5 eV on average, and was about as often too wide as too narrow.", "r²SCAN+U can choose the wrong magnetic order, or give one to a crystal that really has none.", "With a U, an order of the d orbitals can distort a crystal far more than it really does."], "values": {"refractive_index_at_long_wavelengths": 1.95, "electronic_permittivity": 3.8, "refractive_index_at_589_nm": 2.03, "refractive_index_at_589_nm_by_polarisation": {"at 33° from a": 1.87, "along b": 2.09, "at 45° from c": 2.12}, "birefringence_at_long_wavelengths": 0.19, "birefringence_at_589_nm": 0.257, "abbe_number": null, "onset_of_direct_absorption_at_1_per_μm_eV": 2.94, "onset_above_band_gap_eV": 0.53, "onset_of_direct_absorption_at_10_per_μm_eV": 3.87, "direct_absorption_at_589_nm_per_μm": 0, "efficiency_of_an_ideal_solar_cell_0.5_μm_thick_by_direct_absorption_percent": 4.2}, "structure": {"cell": {"a": 7.311, "b": 6.125, "c": 9.542, "beta": 101.76}, "sites": [["Cs", "2e", 0.171, 0.25, 0.0354], ["Cs", "2e", 0.3208, 0.25, 0.4598], ["Co", "2e", 0.5595, 0.25, 0.8444], ["Co", "2e", 0.9393, 0.25, 0.6466], ["Pa", "2e", 0.7533, 0.25, 0.2511], ["O", "2e", 0.719, 0.25, 0.0107], ["O", "2e", 0.766, 0.25, 0.4781], ["O", "4f", 0.0437, 0.5029, 0.7415], ["O", "4f", 0.4761, 0.5013, 0.7649]], "relaxed_in": "r²SCAN+U (U = 2.3 eV on Co)", "starting_structure": "a calculated one from the Alexandria database"}, "ground_state": {"method": "r²SCAN+U", "program": "dft", "energy_above_hull_meV_per_atom": 79, "magnetic_order": "ferrimagnetic"}, "notes_on_the_results": {"notes": ["Every transition is moved up by 1.10 eV, which makes the least direct gap 2.89 eV, as in HSE06. The band gap in HSE06 is 2.42 eV, and without a phonon or the flip of a spin nothing is absorbed between the two.", "The transition across r²SCAN+U's least direct gap, at a point near k = (0.02, 0.41, 0.48), is forbidden or nearly so: its Kane energy 2|p|²/m is under 0.01 eV. The first transition at that point whose mean Kane energy is 1 eV or more lies 2.69 eV higher.", "Some polarisation reaches 1 per μm at 2.93 eV, and at 3.28 eV all of them do, a spread of 0.35 eV. The first polarisation lies at 49° from c and the last at 38° from c, 87° apart.", "Up to 10 eV, the mean ε₂, smoothed by 0.1 eV, has peaks of 0.96 at 3.2 eV, 2.6 at 5.0 eV, 2.8 at 5.6 eV and 2.8 at 6.8 eV.", "The mean index rises by 0.0805 from 656 to 486 nm, for an Abbe number of 12.8, which doesn't count, since with the flip of a spin the crystal could absorb some of that light across its band gap.", "Sunlight (AM1.5G) offers 7.3 mA/cm² above the band gap of 2.42 eV, of which a film 500 nm thick on a mirror, with no reflection at its front, absorbs 2.2 by direct transitions. With only the radiative loss of a perfect absorber with that gap, a film's efficiency would be 4.2%.", "The remaining notes are on the crystal's structure and ground state.", "The crystal's relaxation began in space group R-3m with 11 atoms in the primitive cell, and didn't keep that symmetry."]}, "run_times": {"this_property": ["HSE06 single point with band energies (22 atoms, 18 k-points, bands at 9 k-points, spin-polarised): 17 min on 16 vCPUs (Intel Xeon).", "r²SCAN+U single point with independent-particle optics, 2 runs (22 atoms, 90 k-points, spin-polarised): 4.0 min (1 k-point for the optics, 79 empty bands) and 52 min (126 empty bands, k·p interpolation between the k-points) on 16 vCPUs (Intel Xeon).", "Together these used 20 vCPU-hours."]}}